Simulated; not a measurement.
{"formula": "Ag3VTe4", "space_group": "P-43m", "property": "dielectric response", "method": {"name": "r²SCAN perturbation theory for the field, and r²SCAN+rVV10 finite displacements for the vibrations, at 0 K", "program": "dft", "known_error": "In our tests against measurements, in r²SCAN, electronic permittivities over 5, in transition metals' compounds, were typically 16% too high (12 crystals), and static ones under 20 in those compounds were 13% off (10, mostly measured at room temperature)."}, "notes": ["In our tests on crystals that have gaps under 1.5 eV and no Pb or Bi, the electronic permittivity was up to 40% off.", "The indices and the reflectance, at normal incidence, hold well below the gap and above the vibrations, and the polarisability is by Clausius and Mossotti's relation.", "Tensors have x along a and y in the plane of a and b, and a Born tensor is that of the atom at its site's listed position, with a row for each direction of the field.", "The listed frequencies are harmonic, at Γ and transverse, with each degenerate set given once. Stability away from Γ wasn't calculated.", "The static permittivity is for a cell that keeps its shape, so it leaves out any part from a piezoelectric strain.", "The values leave out spin–orbit coupling.", "The remaining notes are on the crystal's structure and ground state.", "r²SCAN+rVV10 puts Cu's and Ag's filled d levels too high, so such a compound's gap is typically 0.6 to 1.1 eV too narrow, and can close."], "caution": "Some of these results are doubtful; see the notes after them.", "values": {"static_permittivity": 9.27, "electronic_permittivity": 8.23, "ionic_permittivity": 1.04, "refractive_index": 2.87, "principal_refractive_indices": [2.868, 2.868, 2.868], "birefringence": 0.0, "reflectance_below_the_gap": 0.233, "electronic_polarisability_Å3_per_formula_unit": 42.5, "static_permittivity_tensor": [[9.27, 0, 0], [0, 9.27, 0], [0, 0, 9.27]], "electronic_permittivity_tensor": [[8.23, 0, 0], [0, 8.23, 0], [0, 0, 8.23]], "born_charges_e": [{"site": "Ag", "mean": 0.25, "tensor": [[0.37, 0, 0], [0, 0.19, 0], [0, 0, 0.19]]}, {"site": "V", "mean": 0.81}, {"site": "Te", "mean": -0.39, "tensor": [[-0.39, -0.79, -0.79], [-0.79, -0.39, -0.79], [-0.79, -0.79, -0.39]]}], "infrared_active_frequencies_cm-1": [73, 126, 164, 258], "permittivity_that_each_adds": [0.9, 0.04, 0.02, 0.08], "other_optical_frequencies_cm-1": [31, 142, 147, 160], "highest_polar_longitudinal_frequency_cm-1": 259}, "structure": {"cell": {"a": 6.316}, "sites": [["Ag", "3c", 0, 0.5, 0.5], ["V", "1b", 0.5, 0.5, 0.5], ["Te", "4e", 0.2602, 0.2602, 0.2602]], "relaxed_in": "r²SCAN+rVV10", "starting_structure": "a calculated one, made by putting other elements into a structure from the Materials Project or the Crystallography Open Database and relaxing it with the learned potential PET-OMat"}, "ground_state": {"method": "r²SCAN+rVV10", "program": "dft", "energy_above_hull_meV_per_atom": 105, "magnetic_order": "none"}, "notes_on_the_results": {"notes": ["The least direct gap is only 0.91 eV in r²SCAN+rVV10, whose gaps are usually too narrow, so the electronic permittivity and the figures that grow with it may be too large. In our tests r²SCAN's ε∞ was 7% above measurement in GaAs, but 29% in Cu₂O, whose band edge has d states.", "Of the 1.04 that the ions add to the mean permittivity, 0.90 comes from the vibration at 73 cm⁻¹ (kinetic energy 57% Te and 41% Ag) and 0.08 from that at 258 cm⁻¹ (83% V and 15% Te). The polar vibrations' mean frequency, weighted by what each adds and taken over inverse squares, is 77 cm⁻¹.", "The lowest optical vibration's kinetic energy is 57% Ag and 43% Te, and the highest one's 83% V and 15% Te."]}, "run_times": {"this_property": ["r²SCAN+rVV10 finite-difference Γ-point phonons with their ground state (8 atoms, 5×5×5 k-mesh): 24 s on 16 vCPUs (AMD EPYC).", "r²SCAN DFPT permittivity and Born charges with their ground state (8 atoms, 5×5×5 k-mesh, further k-points of its own for the field's response): 22 s on 16 vCPUs (AMD EPYC).", "Together these used 12 vCPU-minutes."]}}